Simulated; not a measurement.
{"series": "Responses to fields and strains: GaN with n Be on cation sites and n Si on cation sites, in a cell of 48 formula units, stress-free", "what_changes": "the number n", "about": "These values are gathered from the members' own records, and the series may have further members that aren't given here. A pair of members is compared in the methods that have both. The methods disagree on it if two put it in opposite orders, each by more than any stated margin, and it's otherwise too close to tell if one is within that margin. Signs are counted likewise. A percentage is null where the mean size is within the margin. Agreement between methods doesn't show that they're right.", "quantities": [{"quantity": "the wurtzite phase's static permittivity along c", "methods_and_checks": ["DFT, for one domain at 0 K, from structures that the learned potential PET-MAD proposed. Each functional has its own relaxations. Against measurements, the static permittivity of stress-free cells in r²SCAN+rVV10 had errors of +0 to +1% (2 values) in GaN."], "members": [{"member": "n = 0 (Ga48N48)", "r²SCAN+rVV10": 10.54, "r²SCAN": 10.63, "PBEsol": 11.19, "LDA": 10.7, "HSE06": 10.28}, {"member": "n = 2 (Ga44Be2Si2N48)", "r²SCAN+rVV10": 10.6, "r²SCAN": 10.7, "PBEsol": 11.23, "LDA": 10.75, "HSE06": 10.38}, {"member": "n = 4 (Ga40Be4Si4N48)", "r²SCAN+rVV10": 10.9, "r²SCAN": 11.01, "PBEsol": 11.53, "LDA": 11.06, "HSE06": 10.73}, {"member": "n = 6 (Ga36Be6Si6N48)", "r²SCAN+rVV10": 11.08, "r²SCAN": 11.22, "PBEsol": 11.66, "LDA": 11.18, "HSE06": 10.95}, {"member": "n = 8 (Ga32Be8Si8N48)", "r²SCAN+rVV10": 10.83, "r²SCAN": 10.93, "PBEsol": 11.39, "LDA": 10.96, "HSE06": 10.68}, {"member": "n = 12 (Ga24Be12Si12N48)", "r²SCAN+rVV10": 10.71, "r²SCAN": 10.81, "PBEsol": 11.24, "LDA": 10.84, "HSE06": 10.58}], "agreement": {"margin": 0.05, "all methods": {"on_each_member's_sign": {"agree": 6, "disagree": 0}, "on_each_pair's_order": {"agree": 11, "disagree": 0, "too_close_to_tell": 4}}, "r²SCAN against r²SCAN+rVV10": {"on_each_member's_sign": {"agree": 6, "disagree": 0}, "on_each_pair's_order": {"agree": 15, "disagree": 0}, "mean_difference": 0.107, "mean_absolute_difference_as_percent_of_the_mean_size": 1.0, "mean_absolute_difference_in_changes_between_members_as_percent_of_their_mean_size": 7.5}, "PBEsol against r²SCAN+rVV10": {"on_each_member's_sign": {"agree": 6, "disagree": 0}, "on_each_pair's_order": {"agree": 12, "disagree": 0, "too_close_to_tell": 3}, "mean_difference": 0.597, "mean_absolute_difference_as_percent_of_the_mean_size": 5.5, "mean_absolute_difference_in_changes_between_members_as_percent_of_their_mean_size": 23.1}, "LDA against r²SCAN+rVV10": {"on_each_member's_sign": {"agree": 6, "disagree": 0}, "on_each_pair's_order": {"agree": 14, "disagree": 0, "too_close_to_tell": 1}, "mean_difference": 0.138, "mean_absolute_difference_as_percent_of_the_mean_size": 1.3, "mean_absolute_difference_in_changes_between_members_as_percent_of_their_mean_size": 11.0}, "HSE06 against r²SCAN+rVV10": {"on_each_member's_sign": {"agree": 6, "disagree": 0}, "on_each_pair's_order": {"agree": 14, "disagree": 0, "too_close_to_tell": 1}, "mean_difference": -0.177, "mean_absolute_difference_as_percent_of_the_mean_size": 1.6, "mean_absolute_difference_in_changes_between_members_as_percent_of_their_mean_size": 25.3}}}, {"quantity": "the wurtzite phase's e33, in C/m²", "methods_and_checks": ["DFT, for one domain at 0 K, from structures that the learned potential PET-MAD proposed. Each functional has its own relaxations. This quantity wasn't checked against measurements in GaN."], "members": [{"member": "n = 0 (Ga48N48)", "r²SCAN+rVV10": 0.79, "r²SCAN": 0.73, "PBEsol": 0.75, "LDA": 0.81, "HSE06": 0.77}, {"member": "n = 2 (Ga44Be2Si2N48)", "r²SCAN+rVV10": 0.75, "r²SCAN": 0.68, "PBEsol": 0.72, "LDA": 0.78, "HSE06": 0.73}, {"member": "n = 4 (Ga40Be4Si4N48)", "r²SCAN+rVV10": 0.65, "r²SCAN": 0.57, "PBEsol": 0.63, "LDA": 0.71, "HSE06": 0.61}, {"member": "n = 6 (Ga36Be6Si6N48)", "r²SCAN+rVV10": 0.54, "r²SCAN": 0.44, "PBEsol": 0.58, "LDA": 0.66, "HSE06": 0.48}, {"member": "n = 8 (Ga32Be8Si8N48)", "r²SCAN+rVV10": 0.64, "r²SCAN": 0.56, "PBEsol": 0.66, "LDA": 0.73, "HSE06": 0.62}, {"member": "n = 12 (Ga24Be12Si12N48)", "r²SCAN+rVV10": 0.54, "r²SCAN": 0.46, "PBEsol": 0.6, "LDA": 0.68, "HSE06": 0.53}], "agreement": {"margin": 0.015, "all methods": {"on_each_member's_sign": {"agree": 6, "disagree": 0}, "on_each_pair's_order": {"agree": 13, "disagree": 0, "too_close_to_tell": 2}}, "r²SCAN against r²SCAN+rVV10": {"on_each_member's_sign": {"agree": 6, "disagree": 0}, "on_each_pair's_order": {"agree": 13, "disagree": 0, "too_close_to_tell": 2}, "mean_difference": -0.0783, "mean_absolute_difference_as_percent_of_the_mean_size": 12.0, "mean_absolute_difference_in_changes_between_members_as_percent_of_their_mean_size": 12.2}, "PBEsol against r²SCAN+rVV10": {"on_each_member's_sign": {"agree": 6, "disagree": 0}, "on_each_pair's_order": {"agree": 13, "disagree": 0, "too_close_to_tell": 2}, "mean_difference": 0.005, "mean_absolute_difference_as_percent_of_the_mean_size": 5.4, "mean_absolute_difference_in_changes_between_members_as_percent_of_their_mean_size": 39.7}, "LDA against r²SCAN+rVV10": {"on_each_member's_sign": {"agree": 6, "disagree": 0}, "on_each_pair's_order": {"agree": 13, "disagree": 0, "too_close_to_tell": 2}, "mean_difference": 0.0767, "mean_absolute_difference_as_percent_of_the_mean_size": 11.8, "mean_absolute_difference_in_changes_between_members_as_percent_of_their_mean_size": 47.6}, "HSE06 against r²SCAN+rVV10": {"on_each_member's_sign": {"agree": 6, "disagree": 0}, "on_each_pair's_order": {"agree": 13, "disagree": 0, "too_close_to_tell": 2}, "mean_difference": -0.0283, "mean_absolute_difference_as_percent_of_the_mean_size": 4.3, "mean_absolute_difference_in_changes_between_members_as_percent_of_their_mean_size": 16.4}}}, {"quantity": "the wurtzite phase's d33 with its plane clamped, in pm/V", "methods_and_checks": ["DFT, for one domain at 0 K, from structures that the learned potential PET-MAD proposed. Each functional has its own relaxations. This quantity wasn't checked against measurements in GaN."], "members": [{"member": "n = 0 (Ga48N48)", "r²SCAN+rVV10": 1.96, "r²SCAN": 1.82, "PBEsol": 1.96, "LDA": 1.98, "HSE06": 1.92}, {"member": "n = 2 (Ga44Be2Si2N48)", "r²SCAN+rVV10": 1.84, "r²SCAN": 1.7, "PBEsol": 1.86, "LDA": 1.89, "HSE06": 1.8}, {"member": "n = 4 (Ga40Be4Si4N48)", "r²SCAN+rVV10": 1.62, "r²SCAN": 1.44, "PBEsol": 1.66, "LDA": 1.73, "HSE06": 1.54}, {"member": "n = 6 (Ga36Be6Si6N48)", "r²SCAN+rVV10": 1.36, "r²SCAN": 1.12, "PBEsol": 1.52, "LDA": 1.62, "HSE06": 1.22}, {"member": "n = 8 (Ga32Be8Si8N48)", "r²SCAN+rVV10": 1.54, "r²SCAN": 1.38, "PBEsol": 1.68, "LDA": 1.74, "HSE06": 1.51}, {"member": "n = 12 (Ga24Be12Si12N48)", "r²SCAN+rVV10": 1.26, "r²SCAN": 1.09, "PBEsol": 1.48, "LDA": 1.56, "HSE06": 1.25}], "agreement": {"margin": 0.05, "all methods": {"on_each_member's_sign": {"agree": 6, "disagree": 0}, "on_each_pair's_order": {"agree": 13, "disagree": 0, "too_close_to_tell": 2}}, "r²SCAN against r²SCAN+rVV10": {"on_each_member's_sign": {"agree": 6, "disagree": 0}, "on_each_pair's_order": {"agree": 14, "disagree": 0, "too_close_to_tell": 1}, "mean_difference": -0.172, "mean_absolute_difference_as_percent_of_the_mean_size": 10.8, "mean_absolute_difference_in_changes_between_members_as_percent_of_their_mean_size": 12.5}, "PBEsol against r²SCAN+rVV10": {"on_each_member's_sign": {"agree": 6, "disagree": 0}, "on_each_pair's_order": {"agree": 13, "disagree": 0, "too_close_to_tell": 2}, "mean_difference": 0.0967, "mean_absolute_difference_as_percent_of_the_mean_size": 6.1, "mean_absolute_difference_in_changes_between_members_as_percent_of_their_mean_size": 32.3}, "LDA against r²SCAN+rVV10": {"on_each_member's_sign": {"agree": 6, "disagree": 0}, "on_each_pair's_order": {"agree": 14, "disagree": 0, "too_close_to_tell": 1}, "mean_difference": 0.157, "mean_absolute_difference_as_percent_of_the_mean_size": 9.8, "mean_absolute_difference_in_changes_between_members_as_percent_of_their_mean_size": 42.2}, "HSE06 against r²SCAN+rVV10": {"on_each_member's_sign": {"agree": 6, "disagree": 0}, "on_each_pair's_order": {"agree": 13, "disagree": 0, "too_close_to_tell": 2}, "mean_difference": -0.0567, "mean_absolute_difference_as_percent_of_the_mean_size": 3.5, "mean_absolute_difference_in_changes_between_members_as_percent_of_their_mean_size": 15.9}}}, {"quantity": "the wurtzite phase's thickness coupling kt², in %", "methods_and_checks": ["DFT, for one domain at 0 K, from structures that the learned potential PET-MAD proposed. Each functional has its own relaxations. This quantity wasn't checked against measurements in GaN."], "members": [{"member": "n = 0 (Ga48N48)", "r²SCAN+rVV10": 1.6, "r²SCAN": 1.4, "PBEsol": 1.5, "LDA": 1.7, "HSE06": 1.6}, {"member": "n = 2 (Ga44Be2Si2N48)", "r²SCAN+rVV10": 1.4, "r²SCAN": 1.2, "PBEsol": 1.3, "LDA": 1.5, "HSE06": 1.4}, {"member": "n = 4 (Ga40Be4Si4N48)", "r²SCAN+rVV10": 1.1, "r²SCAN": 0.8, "PBEsol": 1.0, "LDA": 1.2, "HSE06": 1.0}, {"member": "n = 6 (Ga36Be6Si6N48)", "r²SCAN+rVV10": 0.7, "r²SCAN": 0.5, "PBEsol": 0.8, "LDA": 1.1, "HSE06": 0.6}, {"member": "n = 8 (Ga32Be8Si8N48)", "r²SCAN+rVV10": 1.0, "r²SCAN": 0.8, "PBEsol": 1.1, "LDA": 1.3, "HSE06": 1.0}, {"member": "n = 12 (Ga24Be12Si12N48)", "r²SCAN+rVV10": 0.7, "r²SCAN": 0.5, "PBEsol": 0.9, "LDA": 1.1, "HSE06": 0.7}], "agreement": {"margin": 0.15, "all methods": {"on_each_member's_sign": {"agree": 6, "disagree": 0}, "on_each_pair's_order": {"agree": 11, "disagree": 0, "too_close_to_tell": 4}}, "r²SCAN against r²SCAN+rVV10": {"on_each_member's_sign": {"agree": 6, "disagree": 0}, "on_each_pair's_order": {"agree": 13, "disagree": 0, "too_close_to_tell": 2}, "mean_difference": -0.217, "mean_absolute_difference_as_percent_of_the_mean_size": 20.0, "mean_absolute_difference_in_changes_between_members_as_percent_of_their_mean_size": 7.5}, "PBEsol against r²SCAN+rVV10": {"on_each_member's_sign": {"agree": 6, "disagree": 0}, "on_each_pair's_order": {"agree": 12, "disagree": 0, "too_close_to_tell": 3}, "mean_difference": 0.0167, "mean_absolute_difference_as_percent_of_the_mean_size": 10.8, "mean_absolute_difference_in_changes_between_members_as_percent_of_their_mean_size": 34.3}, "LDA against r²SCAN+rVV10": {"on_each_member's_sign": {"agree": 6, "disagree": 0}, "on_each_pair's_order": {"agree": 11, "disagree": 0, "too_close_to_tell": 4}, "mean_difference": 0.233, "mean_absolute_difference_as_percent_of_the_mean_size": 21.5, "mean_absolute_difference_in_changes_between_members_as_percent_of_their_mean_size": 38.8}, "HSE06 against r²SCAN+rVV10": {"on_each_member's_sign": {"agree": 6, "disagree": 0}, "on_each_pair's_order": {"agree": 13, "disagree": 0, "too_close_to_tell": 2}, "mean_difference": -0.0333, "mean_absolute_difference_as_percent_of_the_mean_size": 3.1, "mean_absolute_difference_in_changes_between_members_as_percent_of_their_mean_size": 11.9}}}, {"quantity": "the wurtzite phase's C33, in GPa", "methods_and_checks": ["DFT, for one domain at 0 K, from structures that the learned potential PET-MAD proposed. Each functional has its own relaxations. Against measurements, the stiffness of stress-free cells in r²SCAN+rVV10 had errors of −2 to +5% (5 values) in GaN."], "members": [{"member": "n = 0 (Ga48N48)", "r²SCAN+rVV10": 404.0, "r²SCAN": 399.0, "PBEsol": 382.0, "LDA": 409.0, "HSE06": 401.0}, {"member": "n = 2 (Ga44Be2Si2N48)", "r²SCAN+rVV10": 408.0, "r²SCAN": 403.0, "PBEsol": 386.0, "LDA": 413.0, "HSE06": 405.0}, {"member": "n = 4 (Ga40Be4Si4N48)", "r²SCAN+rVV10": 403.0, "r²SCAN": 398.0, "PBEsol": 382.0, "LDA": 409.0, "HSE06": 399.0}, {"member": "n = 6 (Ga36Be6Si6N48)", "r²SCAN+rVV10": 399.0, "r²SCAN": 392.0, "PBEsol": 380.0, "LDA": 407.0, "HSE06": 392.0}, {"member": "n = 8 (Ga32Be8Si8N48)", "r²SCAN+rVV10": 415.0, "r²SCAN": 408.0, "PBEsol": 394.0, "LDA": 421.0, "HSE06": 408.0}, {"member": "n = 12 (Ga24Be12Si12N48)", "r²SCAN+rVV10": 428.0, "r²SCAN": 421.0, "PBEsol": 407.0, "LDA": 434.0, "HSE06": 422.0}], "agreement": {"margin": 1.5, "all methods": {"on_each_member's_sign": {"agree": 6, "disagree": 0}, "on_each_pair's_order": {"agree": 14, "disagree": 0, "too_close_to_tell": 1}}, "r²SCAN against r²SCAN+rVV10": {"on_each_member's_sign": {"agree": 6, "disagree": 0}, "on_each_pair's_order": {"agree": 14, "disagree": 0, "too_close_to_tell": 1}, "mean_difference": -6.0, "mean_absolute_difference_as_percent_of_the_mean_size": 1.5, "mean_absolute_difference_in_changes_between_members_as_percent_of_their_mean_size": 9.7}, "PBEsol against r²SCAN+rVV10": {"on_each_member's_sign": {"agree": 6, "disagree": 0}, "on_each_pair's_order": {"agree": 14, "disagree": 0, "too_close_to_tell": 1}, "mean_difference": -21.0, "mean_absolute_difference_as_percent_of_the_mean_size": 5.1, "mean_absolute_difference_in_changes_between_members_as_percent_of_their_mean_size": 9.7}, "LDA against r²SCAN+rVV10": {"on_each_member's_sign": {"agree": 6, "disagree": 0}, "on_each_pair's_order": {"agree": 14, "disagree": 0, "too_close_to_tell": 1}, "mean_difference": 6.0, "mean_absolute_difference_as_percent_of_the_mean_size": 1.5, "mean_absolute_difference_in_changes_between_members_as_percent_of_their_mean_size": 9.7}, "HSE06 against r²SCAN+rVV10": {"on_each_member's_sign": {"agree": 6, "disagree": 0}, "on_each_pair's_order": {"agree": 14, "disagree": 0, "too_close_to_tell": 1}, "mean_difference": -5.0, "mean_absolute_difference_as_percent_of_the_mean_size": 1.2, "mean_absolute_difference_in_changes_between_members_as_percent_of_their_mean_size": 18.4}}}]}